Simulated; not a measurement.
{"material": "amorphous SiO₂/largely crystalline HfO₂ with an oxide layer of La, at 3.6×10¹⁴ cations/cm²", "family": "thinner and thicker dipole layers between amorphous silica and largely crystalline hafnia", "design": {"dopant": "La", "codopant": null, "share": 50, "cations": 4}, "added_cations_1e14_per_cm2": {"La": 3.63}, "method": "Learned potentials made this structure. NEP89 quenched the two films, and PET-MAD relaxed them, and then, with every mass set to 25 u, melted the middle of the stack at 5000 K, held it at 3200 K for 4.5 ps, cooled it to 1400 K in 9 ps and then to 100 K, and relaxed it. r²SCAN at 500 eV (PAW, Γ point, dipole correction) then relaxed it for up to 12 steps, towards 0.12 eV/Å. Atoms tagged 0 stayed where the potentials put them, and those tagged 2 moved as one body. The undoped stacks' and crystalline oxides' values were calculated beforehand in the DFT code, with the same PAW files. A threshold shift is the vacuum step of a blank, which is the same stack with a layer of HfO₂, less this stack's. The blank's layer has as many cations as this one. What HSE06 adds to the blank is taken from a blank with eight. No cell was tested for whether bonds still join the silica to the hafnia.", "check_against_measurements": "At this dose the method failed its check. With La, Al and Y, mean shifts from the blank were 0.165 V off, where predicting no shift gives 0.166, though the three came out in the measured order. From the stack with no layer, which wasn't the check's zero, they were 0.05 V off. The measured values were interpolated or scaled from other doses, and the other elements and quantities are unchecked at this one. Measured with La alone, in other stacks: −55 mV for each 10¹⁴/cm² (Suarez-Segovia et al., IEEE Electron Device Letters), and −0.35 V from a cap of unknown dose (Sato et al., VLSI Symposium 2008).", "limits": "There is no silicon channel, gate metal or fixed charge, and the layer was put at the interface by hand. The potentials have no explicit long-range electrostatics. PET-MAD's energies favour large dipoles more than r²SCAN's do, so it probably exaggerates differences between layers. The slab's free faces can set its gap. The melt's height is fixed by an assumed volume for each oxide, which the added thickness mostly repeats.", "note": "This is one small glass. Its step scatters from glass to glass by 0.6 to 1.2 V, depending on the layer, so only the mean of many is a prediction. A state's shares are as the DFT code divides it among the atoms, and another division would give other shares.", "zero_of_the_shifts": "The blank only adds HfO₂ to HfO₂, which should shift nothing, yet its vacuum step lies 0.21 ± 0.05 V from that of the stack with no layer, for an unknown cause. So the zero of these shifts is unsure by about that much, and those from the blank were mostly more negative than the measured ones.", "threshold_shift_of_all_cells_V": {"mean": -0.358, "standard_error": 0.069, "cells": 128, "mean_from_the_stack_with_no_layer": -0.145}, "r2SCAN": {"vacuum_step_hafnia_less_silica_eV": -0.349, "slab_gap_eV": 4.198, "highest_filled_state_shares": {"Si": 0.03, "O": 0.94, "Hf": 0.01, "La": 0.02}, "lowest_empty_state_shares": {"Si": 0.38, "O": 0.6, "Hf": 0.0, "La": 0.01}, "threshold_shift_V": -0.997, "largest_force_left_eV_per_angstrom": 0.093, "dopants": {"La": {"effective_coordination_number": 4.62, "oxygen_bond_angstrom": 2.401, "share_of_its_oxygens_on_Si": 0.56, "share_of_its_oxygens_on_Hf": 0.5}}, "Si_O_Si_bridges": 41, "oxygens_on_one_Si": 13, "O_O_bonds": 0}, "structure_from_the_learned_potentials": {"cell_angstrom": [10.5, 10.5, 28.0], "elements": "Si O Si O O Si Si O Si O O O O Si O Si O O O O Si O Si O O Si Si Si O O O O Si O O Si O O O Si O O O Si O Si O O O O O O O Si Si O O O O O O O Si Si Si O Si O O Si O O Hf Hf Hf Hf Hf O O O Hf Hf O Hf Hf O O O O O O Hf O O O O O O Hf Hf O Hf O O O O O O Hf O O O Hf O Hf O Hf Hf O O O O O Hf O Hf O O O O O Hf Hf O Hf Hf O O O O O O O O O La La O O O O O La La", "tags": "1111001010010000000001011110000101010010101000101011001100011111111100112221222221112211211212121111121211121212221211212212121212211221211121221111111111", "positions_angstrom": [[7.086, 4.77, 8.956], [6.998, 1.046, 12.852], [3.205, 0.383, 13.842], [10.315, 5.114, 14.527], [0.617, 8.298, 5.636], [5.634, 7.336, 8.317], [4.727, 3.418, 10.492], [6.863, 6.361, 8.767], [9.022, 4.198, 14.869], [8.092, 10.269, 7.713], [0.619, 5.64, 5.772], [4.779, 7.648, 9.658], [3.835, 1.949, 5.146], [0.667, 4.243, 6.602], [4.625, 6.351, 7.491], [8.202, 0.136, 6.118], [4.425, 3.103, 7.388], [7.179, 9.641, 5.306], [0.771, 4.534, 8.201], [8.822, 2.155, 8.347], [4.677, 1.736, 8.226], [5.649, 4.291, 9.499], [8.435, 2.931, 6.98], [0.054, 9.541, 10.404], [5.801, 2.822, 11.515], [0.499, 5.7, 13.174], [5.803, 2.127, 12.941], [1.352, 7.004, 6.232], [7.817, 1.752, 5.995], [5.42, 7.312, 5.145], [9.778, 3.491, 6.28], [4.014, 9.51, 14.118], [3.579, 0.453, 5.789], [4.071, 4.307, 15.844], [2.006, 3.444, 6.17], [3.242, 7.4, 10.169], [9.753, 10.49, 5.638], [1.272, 7.04, 7.866], [3.709, 4.364, 11.308], [5.799, 8.831, 5.711], [3.499, 7.084, 11.74], [2.869, 7.014, 5.684], [4.301, 1.535, 13.294], [7.788, 0.97, 8.761], [6.238, 1.427, 8.55], [0.658, 9.84, 6.134], [8.334, 4.543, 9.956], [2.009, 0.063, 5.579], [10.198, 6.378, 9.818], [0.725, 9.852, 7.743], [7.983, 0.635, 10.317], [5.892, 9.72, 11.236], [3.978, 0.544, 7.367], [3.627, 3.347, 5.992], [9.152, 5.633, 10.883], [2.46, 8.724, 9.603], [5.976, 8.555, 7.304], [4.214, 4.76, 5.393], [7.401, 4.099, 7.503], [3.004, 1.148, 15.334], [8.095, 6.585, 11.569], [4.024, 2.184, 9.668], [3.474, 5.538, 12.419], [0.983, 5.916, 8.997], [7.256, 10.459, 11.622], [10.202, 4.969, 11.933], [1.006, 9.305, 9.235], [7.667, 5.118, 15.225], [4.566, 9.791, 5.228], [4.319, 6.324, 5.888], [8.185, 9.361, 12.34], [2.39, 6.07, 9.777], [6.862, 4.311, 21.324], [9.449, 2.558, 22.422], [4.198, 9.56, 22.415], [0.295, 5.902, 18.733], [9.451, 9.557, 22.42], [8.302, 0.811, 22.848], [5.452, 6.059, 20.839], [2.731, 6.06, 21.035], [1.615, 4.311, 21.326], [5.302, 6.182, 18.83], [1.848, 0.196, 13.073], [10.495, 2.464, 18.635], [9.448, 6.056, 22.421], [5.493, 4.314, 22.798], [6.724, 4.392, 19.179], [1.482, 4.227, 19.144], [0.242, 7.813, 22.788], [3.962, 9.785, 17.378], [6.01, 3.121, 14.197], [1.615, 7.811, 21.318], [1.509, 0.991, 19.11], [8.301, 4.311, 22.85], [6.641, 7.766, 19.269], [0.242, 4.306, 22.796], [4.065, 7.758, 18.897], [1.349, 2.582, 17.058], [2.688, 4.127, 17.361], [5.302, 9.057, 15.589], [5.824, 0.585, 15.467], [6.864, 7.806, 21.32], [0.444, 7.287, 13.121], [2.728, 2.563, 21.038], [3.908, 2.137, 17.584], [2.079, 5.238, 13.147], [4.78, 5.669, 13.355], [0.204, 2.553, 20.84], [5.517, 2.725, 18.709], [7.983, 6.057, 21.028], [4.171, 4.476, 18.682], [5.449, 2.569, 20.839], [6.865, 0.811, 21.32], [2.728, 9.561, 21.027], [2.638, 7.892, 17.47], [5.491, 0.812, 22.787], [5.553, 9.433, 18.712], [4.808, 2.289, 15.602], [8.302, 7.804, 22.848], [9.435, 4.227, 18.88], [7.977, 2.562, 21.034], [3.052, 7.814, 22.845], [6.235, 0.836, 19.138], [4.199, 2.562, 22.425], [9.219, 6.522, 17.648], [1.612, 0.81, 21.32], [6.425, 2.902, 16.945], [3.052, 0.809, 22.846], [1.293, 7.658, 19.08], [0.2, 9.562, 20.834], [5.492, 7.811, 22.791], [5.601, 5.781, 15.222], [2.326, 0.686, 17.288], [3.051, 4.314, 22.855], [4.2, 6.061, 22.424], [8.031, 4.855, 17.483], [5.451, 9.556, 20.832], [1.405, 9.413, 16.91], [9.34, 1.061, 17.878], [1.798, 5.962, 17.186], [0.207, 6.056, 20.841], [9.348, 9.899, 15.395], [0.242, 0.806, 22.794], [7.974, 9.558, 21.038], [9.232, 3.61, 16.421], [6.262, 7.686, 12.169], [10.408, 9.419, 13.009], [6.72, 9.243, 17.123], [4.191, 7.305, 16.164], [6.268, 7.622, 14.579], [8.839, 2.884, 14.006], [6.302, 5.959, 17.145], [9.375, 9.208, 17.445], [8.138, 1.37, 15.556]]}, "structure_after_r2SCAN": {"cell_angstrom": [10.5, 10.5, 28.0], "elements": "Si O Si O O Si Si O Si O O O O Si O Si O O O O Si O Si O O Si Si Si O O O O Si O O Si O O O Si O O O Si O Si O O O O O O O Si Si O O O O O O O Si Si Si O Si O O Si O O Hf Hf Hf Hf Hf O O O Hf Hf O Hf Hf O O O O O O Hf O O O O O O Hf Hf O Hf O O O O O O Hf O O O Hf O Hf O Hf Hf O O O O O Hf O Hf O O O O O Hf Hf O Hf Hf O O O O O O O O O La La O O O O O La La", "tags": "1111001010010000000001011110000101010010101000101011001100011111111100112221222221112211211212121111121211121212221211212212121212211221211121221111111111", "positions_angstrom": [[7.114, 4.768, 8.961], [7.162, 0.934, 12.821], [3.544, -0.01, 13.953], [10.361, 5.048, 14.432], [0.617, 8.298, 5.636], [5.634, 7.336, 8.317], [4.788, 3.348, 10.546], [6.863, 6.361, 8.767], [9.19, 3.998, 14.814], [8.092, 10.269, 7.713], [0.619, 5.64, 5.772], [4.757, 7.65, 9.637], [3.835, 1.949, 5.146], [0.667, 4.243, 6.602], [4.625, 6.351, 7.491], [8.202, 0.136, 6.118], [4.425, 3.103, 7.388], [7.179, 9.641, 5.306], [0.771, 4.534, 8.201], [8.822, 2.155, 8.347], [4.677, 1.736, 8.226], [5.731, 4.223, 9.57], [8.435, 2.931, 6.98], [0.106, 9.71, 10.414], [5.793, 2.721, 11.617], [0.566, 5.589, 13.079], [5.95, 1.967, 13.006], [1.352, 7.004, 6.232], [7.817, 1.752, 5.995], [5.42, 7.312, 5.145], [9.778, 3.491, 6.28], [4.475, 9.159, 14.089], [3.579, 0.453, 5.789], [4.341, 3.883, 16.032], [2.006, 3.444, 6.17], [3.262, 7.346, 10.21], [9.753, 10.49, 5.638], [1.272, 7.04, 7.866], [3.77, 4.317, 11.32], [5.799, 8.831, 5.711], [3.604, 6.977, 11.762], [2.869, 7.014, 5.684], [4.526, 1.265, 13.462], [7.788, 0.97, 8.761], [6.238, 1.427, 8.55], [0.658, 9.84, 6.134], [8.4, 4.517, 9.894], [2.009, 0.063, 5.579], [10.193, 6.401, 9.815], [0.725, 9.852, 7.743], [8.001, 0.576, 10.292], [5.974, 9.607, 11.265], [3.978, 0.544, 7.367], [3.627, 3.347, 5.992], [9.19, 5.575, 10.872], [2.421, 8.666, 9.684], [5.976, 8.555, 7.304], [4.214, 4.76, 5.393], [7.401, 4.099, 7.503], [3.368, 0.624, 15.506], [8.088, 6.415, 11.628], [4.055, 2.158, 9.684], [3.56, 5.445, 12.475], [0.983, 5.92, 9.003], [7.354, 10.337, 11.599], [10.291, 4.851, 11.829], [1.026, 9.344, 9.252], [7.832, 4.831, 15.274], [4.566, 9.791, 5.228], [4.319, 6.324, 5.888], [8.294, 9.234, 12.297], [2.389, 6.037, 9.795], [7.213, 3.794, 21.504], [9.8, 2.04, 22.603], [4.55, 9.043, 22.596], [0.613, 5.415, 18.899], [9.802, 9.04, 22.6], [8.653, 0.294, 23.028], [5.804, 5.541, 21.02], [3.082, 5.542, 21.215], [1.966, 3.794, 21.507], [5.655, 5.661, 19.019], [2.167, -0.194, 13.223], [10.863, 1.943, 18.838], [9.799, 5.539, 22.602], [5.844, 3.796, 22.979], [7.094, 3.907, 19.329], [1.804, 3.734, 19.342], [0.593, 7.295, 22.969], [4.309, 9.328, 17.57], [6.199, 2.884, 14.314], [1.966, 7.294, 21.499], [1.884, 0.478, 19.293], [8.652, 3.794, 23.031], [6.985, 7.254, 19.439], [0.593, 3.789, 22.977], [4.423, 7.232, 18.995], [1.696, 2.087, 17.25], [3.03, 3.627, 17.588], [5.587, 8.706, 15.741], [6.198, 0.22, 15.578], [7.215, 7.288, 21.501], [0.511, 7.172, 12.944], [3.079, 2.045, 21.219], [4.27, 1.666, 17.733], [2.14, 5.139, 13.143], [4.831, 5.506, 13.464], [0.555, 2.035, 21.021], [5.903, 2.228, 18.86], [8.334, 5.539, 21.209], [4.526, 3.953, 18.889], [5.8, 2.051, 21.02], [7.216, 0.293, 21.501], [3.079, 9.044, 21.208], [2.944, 7.397, 17.631], [5.842, 0.295, 22.968], [5.911, 8.918, 18.885], [5.112, 1.887, 15.737], [8.653, 7.286, 23.028], [9.784, 3.698, 18.872], [8.329, 2.045, 21.214], [3.403, 7.297, 23.026], [6.587, 0.329, 19.302], [4.55, 2.045, 22.605], [9.534, 6.084, 17.82], [1.964, 0.293, 21.501], [6.773, 2.477, 17.07], [3.403, 0.292, 23.027], [1.659, 7.135, 19.269], [0.552, 9.044, 21.015], [5.844, 7.294, 22.972], [5.778, 5.44, 15.32], [2.678, 0.194, 17.464], [3.402, 3.796, 23.036], [4.551, 5.544, 22.605], [8.33, 4.442, 17.549], [5.802, 9.039, 21.012], [1.729, 8.936, 17.066], [9.719, 0.624, 17.925], [2.126, 5.461, 17.373], [0.559, 5.538, 21.022], [9.617, 9.638, 15.319], [0.593, 0.288, 22.975], [8.326, 9.04, 21.219], [9.513, 3.367, 16.322], [6.315, 7.62, 12.331], [10.554, 9.321, 12.955], [7.031, 8.762, 17.254], [4.43, 6.927, 16.221], [6.527, 7.294, 14.715], [9.056, 2.682, 13.939], [6.528, 5.483, 17.261], [9.638, 8.777, 17.329], [8.47, 1.154, 15.563]]}, "run_times": ["melt and quench of 2 cells with the learned potential PET-MAD, 64 runs (154 atoms): 1,943 to 4,357 s each on 4 vCPUs (AMD EPYC, Intel Xeon).", "r²SCAN relaxation, 128 runs (154 atoms): 103 to 865 s each on 16 vCPUs (AMD EPYC, Intel Xeon).", "HSE06 single point, 4 runs (154 atoms): 361 to 417 s each on 16 vCPUs (AMD EPYC)."]}